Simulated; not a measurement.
{"formula": "NbO2F", "space_group": "Cc", "property": "surface energy and band edges", "of": {"face": "(2 0 -1)", "terminations": ["half a plane of O, with half a plane of O at 0.27 Å, half a plane of F at 0.48 Å and Nb at 1.39 Å beneath it as cut", "half a plane of F, with half a plane of O at 0.21 Å, half a plane of O at 0.48 Å and Nb at 1.32 Å beneath it as cut"]}, "method": {"name": "r²SCAN on a slab", "program": "dft"}, "notes": ["The cut isn't flat, but goes round some atoms.", "The cut breaks 7.6 Nb–O (1.83 to 2.05 Å) and 3.8 Nb–F (2.10 to 2.12 Å) bonds per nm², for the two new faces together.", "The slab's two sides differ, so its energy and stress are their means, and any pair of numbers is in the order of the terminations.", "The slab is bare and stoichiometric. A learned potential (PET-OMat) chose its cut.", "The remaining notes are on the crystal's structure and ground state.", "The gap in r²SCAN is typically 20 to 30% too narrow, by our tests."], "caution": "Some of these results are doubtful; see the notes after them.", "values": {"mean_surface_energy_J_per_m2": null, "ionisation_energy_eV": null, "electron_affinity_eV": null}, "structure": {"cell": {"a": 9.389, "b": 5.545, "c": 5.595, "beta": 125.55}, "sites": [["Nb", "4a", 0, 0.2183, 0], ["O", "4a", 0.0391, 0.0274, 0.7668], ["O", "4a", 0.2614, 0.3016, 0.2713], ["F", "4a", 0.4859, 0.0246, 0.7671]], "relaxed_in": "r²SCAN", "starting_structure": "a calculated one from the Materials Project", "slab": {"atoms": 80, "thickness_A": 22.4, "surface_cell": {"a": 5.52, "b": 9.59, "gamma": 90.3}}}, "ground_state": {"method": "r²SCAN", "program": "dft", "energy_above_hull_meV_per_atom": 37, "magnetic_order": "none"}, "notes_on_the_results": {"notes": ["As cut, the slab has an electric field inside, from a polar cut or from charge that passes between its sides, and it wasn't relaxed. Another termination of this face needn't have one. Such a field tilts a slab's levels, and makes its energy depend on its thickness. So its figures are unreliable, and none is given as a value.", "The remaining notes are on the crystal's structure and ground state.", "The crystal lies 37 meV per atom above another structure of this formula, one from our own calculations in space group P3_121."], "on_the_method": {"known_error": "None applies, since it gives no value."}}, "run_times": {"this_property": ["The learned potential PET-OMat, first guess at the structure, which DFT may not use (8 atoms): 10 s on 4 vCPUs (AMD EPYC).", "The learned potential PET-OMat, screening and relaxations of candidate slabs, 4 runs (at most 128 atoms): from 86 s (1 face) to 5.7 min (12 faces) on 16 vCPUs, summing to 12 min.", "r²SCAN single point, 19 runs: from 15 s (48 atoms, 6 k-points, cell with vacuum) to 5.0 min (80 atoms, 60 k-points, cell with vacuum) on 16 vCPUs (AMD EPYC), summing to 34 min.", "r²SCAN single point, 3 runs: from 7 s (8 atoms, 96 k-points) to 37 s (16 atoms, 144 k-points) on 4 vCPUs (AMD EPYC), summing to 67 s.", "r²SCAN single point (16 atoms, 72 k-points): 3 s on one H100 GPU.", "r²SCAN single point (16 atoms, 56 k-points): 9 s on 4 vCPUs (AMD EPYC 9R45).", "r²SCAN single point (48 atoms, 8 k-points, cell with vacuum): 15 s on 16 vCPUs (AMD EPYC).", "r²SCAN relaxation in a fixed cell, 4 runs (cell with vacuum): from 51 s (48 atoms, 6 k-points, 10 steps) to 3.7 min (80 atoms, 12 k-points, 14 steps) on 16 vCPUs (AMD EPYC), summing to 8.8 min.", "r²SCAN single point with band energies, 2 runs (80 atoms, bands at 22 k-points, cell with vacuum): 90 s (8 k-points) and 4.2 min (60 k-points) on 16 vCPUs (AMD EPYC).", "r²SCAN single point with band energies, 2 runs (8 atoms, bands at 1 k-point): 6 s (75 k-points) and 7 s (4×4×4 k-mesh) on 4 vCPUs (AMD EPYC).", "HSE06 single point with band energies (8 atoms, 75 k-points, bands at 4 k-points): 20 s on 16 vCPUs (Intel Xeon).", "HSE06 single point, 2 runs (48 atoms, cell with vacuum): 1.7 min (6 k-points) and 2.5 min (12 k-points) on 16 vCPUs (AMD EPYC).", "r²SCAN relaxation in a fixed cell (48 atoms, 6 k-points, cell with vacuum, 14 steps): 49 s on 16 vCPUs (AMD EPYC).", "Together these used 18 vCPU-hours and 3 s of an H100.", "These runs were for 5 cuts of its faces together."]}}